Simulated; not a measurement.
{"formula": "Ti6WAl5", "space_group": "Cmmm", "property": "optical response and colour of a metal", "method": {"name": "r²SCAN", "program": "dft", "known_error": "In our tests on 21 metals, its reflectance near 633 nm missed the measured one by 4 percentage points in the median, but by 19 to 28 in copper, TiN and AuAl₂, and in an earlier test by 38 in VN."}, "notes": ["The spectrum is that of independent particles, without local fields or spin–orbit coupling. The free electrons' damping isn't calculated, but taken as 0.1 eV. The transitions between bands are smeared by 0.1 eV, and their lifetimes, which would smooth peaks and dips, are left out.", "A reflectance is a flat surface's at normal incidence, and the colour is that of its mirror reflection in daylight. They and ε are means over polarisations. The film is free-standing and has that mean ε, and the sunlight is AM1.5G. The sphere is far smaller than the wavelength, and a value for a range is a mean over photon energy.", "The lowest plasmon is taken as the first energy at which ε₁ rises through zero with an ε₂ under 2, or under 5 if that zero is sharp. The strongest peak of energy loss can lie far higher. Over 8 eV ε₁ often grazes zero, so the plasmon can be many eV wide, and another zero could have counted. Its energy hasn't been tested against measurement."], "structure": {"cell": {"a": 4.128, "b": 12.549, "c": 7.441}, "sites": [["Ti", "4k", 0, 0, 0.24], ["Ti", "8n", 0, 0.3333, 0.245], ["W", "2b", 0.5, 0, 0], ["Al", "2c", 0.5, 0, 0.5], ["Al", "4i", 0, 0.1633, 0], ["Al", "4j", 0, 0.1671, 0.5]], "relaxed_in": "r²SCAN", "starting_structure": "a calculated one from the Alexandria database"}, "values": {"unscreened_plasma_energy_of_free_electrons_eV": 2.78, "least_unscreened_plasma_energy_over_polarisations_eV": 2.39, "polarisation_of_plasmon_and_onset": "along b", "lowest_plasmon_eV": 17.11, "interband_onset_eV": null, "reflectance_percent": {"450 nm": 53, "550 nm": 55, "633 nm": 56, "650 nm": 56}, "permittivity_at_633_nm": {"ε1": 0.75, "ε2": 24}, "interband_ε2": {"0.5 eV": 44, "0.75 eV": 45, "1 eV": 41, "1.25 eV": 34, "1.5 eV": 31, "2 eV": 24, "3 eV": 16, "5 eV": 8.2}, "colour_CIELAB": {"L*": 79, "a*": 0, "b*": 2, "C*": 2}, "sunlight_absorbed_by_an_opaque_piece_percent": 42, "daylight_through_a_10_nm_film_percent": 20, "width_of_hyperbolic_range_eV": 0.0, "absorption_of_a_small_sphere_in_water_um2_per_um3": {"400 to 700 nm": 13, "700 to 1350 nm": 4.2}, "mean_interband_ε2_from_800_to_2500_nm": 39}, "ground_state": {"method": "r²SCAN", "program": "dft", "energy_above_hull_meV_per_atom": 40, "magnetic_order": "none"}, "notes_on_the_results": {"notes": ["The free electrons' plasma energy is 2.78 eV (2.9 along a, 3.0 along b and 2.4 along c). The plasmon is given for light polarised along b, where the crystal conducts best. That polarisation's ε₁ first rises through zero at 0.54 eV, but with an ε₂ of 43 that is too damped to count as a plasmon. The lowest zero that is sharp, or has little loss, is the plasmon at 17.11 eV.", "Up to 8 eV, the mean ε₂ of the transitions between bands has a local peak of 9.5 at 6.8 eV. For light polarised along b, the ε₂ of the transitions between bands is already over 1 at 0.3 eV, the lowest energy that is looked at, so no onset is given. A clear window, in which it stays under 1 just above the plasmon, is looked for only where the plasmon lies under 5 eV.", "At 633 nm, by axis, ε is 2.1 + 23i along a, −0.75 + 27i along b and 0.85 + 22i along c. Depending on the polarisation, it reflects 54% along a, 59% along b and 55% along c, a contrast of 4 points by the unrounded values.", "The absorption of a small sphere of it in water has no strong, clear peak between 0.5 and 5 eV, but rises to 61 μm² per μm³ by 5 eV. The sphere's plasmon needs ε₁ near −3.5 and a small ε₂.", "From 5.15 eV to 6.19 eV, ε₁ is negative for one polarisation and positive for another, and that is the widest of several such stretches. But to count as hyperbolic it has to be larger in size than ε₂ in both, and no such range is 0.05 eV wide. Within that stretch it comes nearest at 5.52 eV, where ε is 0.02 + 8.4i along a, 0.92 + 7.9i along b and −1.4 + 7.0i along c."]}, "run_times": {"this_property": ["r²SCAN single point with independent-particle optics (12 atoms, 324 k-points, 146 bands, k·p interpolation between the k-points): 2.4 min on 4 vCPUs (AMD EPYC)."]}}